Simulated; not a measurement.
{"material": "amorphous SiO₂", "defect": "Gd in place of Si", "method": "These results are calculated by density functional theory, in the hybrid HSE06 unless a key names another functional. The film is modelled by 6 periodic cells, with no surface, which were chosen from 12 for a low energy, a wide gap and few dangling bonds. First the learned potential PET-MAD-S 1.6 quenched them from the melt at about 80 K/ps, with springs to keep hot anions from pairing. r²SCAN then aged each by keeping whichever of over 100 local disturbances lowered it, and r²SCAN+rVV10 relaxed it to zero stress. Plain r²SCAN then relaxed its atoms once more. Each site is a random Si atom of a cell. The film only relaxes about the defect, and isn't melted or annealed with it, so an impurity that was there during growth may be bonded otherwise. Our plane-wave PAW DFT code relaxed each charge at fixed volume and spin, first in r²SCAN (500 eV) from distorted starts and from the neighbouring charges' structures, and then in HSE06 (450 eV) from the best of those, at the k-point (¼, ¼, ¼), with Γ too for the band edges. Spin–orbit coupling and zero-point motion are left out. Charged cells have Kumagai and Oba's correction, and vertical levels that of Gake et al., both in our own code, with the film's dielectric constants from perturbation theory in r²SCAN, at Γ in one to three of its cells.", "known_error": "In our tests, mostly on vacancies, H and main-group guests in oxides and nitrides, a site's thermodynamic level in HSE06 moved by 0.05 eV in VASP at the same structures (root mean square), by 0.2 in a cell four times as large, and by 0.2 with 60% more starts, which moved a mean of six sites by 0.1. Most hardly moved, and a few by 1 eV or more. Those starts moved HSE06's vertical levels by 0.4 eV, and formation energies in both HSE06 and r²SCAN by 0.2, apart from two sites in Si₃N₄. Where we compared them, HSE06's gaps of such cells lay from about 1.5 eV under measured ones (SiO₂ and AlN) to about 1 over (Nb₂O₅), so whether a level near an edge is in a real film's gap isn't settled.", "check_against_measurements": "In HSE06, eleven vertical levels in amorphous oxides were 0.9 eV from measured absorption, photoemission and detrapping energies (root mean square), which misses our bar of 0.6, though an absorption also has the attraction that these leave out. The error in a change was 1.2 eV, against 2.1 for predicting none. HSE06's thermodynamic levels in two silicate glasses failed against redox potentials in melts: under 80% of pairs were in order, and changes were worse than predicting none. A melt compensates each charge and these cells don't, and the errors follow the defect's charge, by about 1 eV for each unit.", "warnings": ["Where a relaxed state has an unpaired hole on the film's anions, its spin was only tried parallel to the 4f shell's.", "Some of these results are doubtful; see the notes after them."], "definitions": "A level is the Fermi level at which two relaxed charges are equal in energy, whatever barrier lies between them. A vertical level keeps the atoms of its first charge, and has no attraction between electron and hole. Each method's edges are its own highest filled and lowest empty levels of the same cell with nothing added. They can be tail states, and they and the film's own traps can lie on the miscoordinated atoms that a fast quench leaves. U is the level at which a charge gains an electron less that at which it loses one. It is given only at sites where every carrier is on or beside the defect, and the spin on the Gd changes in both steps with no bond between anions made or broken, so its mean needn't be the difference of the mean levels. A carrier counts as spread if under about half of it lies in a sphere of 15 atoms' volume. So small a cell can't hold a shallow, hydrogen-like state. A state with no unpaired electron is spin-restricted. Each method has its own state of each charge, which is the lowest that it found, except that one with a spread carrier has to be 0.7 eV lower to count, and one with a carrier trapped elsewhere 0.5 eV. Charges that weren't tried can be lower, as the film itself can trap further carriers. A bond is any contact within 0.45 Å of the covalent radii's sum that no third atom bridges at over 80°. Formation energies have the Fermi level at the method's own valence edge, and exchange atoms with hcp Gd and Si. They leave out what the glass itself gained, where undoing the defect shows a gain. If the Gd held all the change, its formal valence would be the charge plus 4. An atom's spin or share is that in its Voronoi cell.", "charges_tried": ["0", "−1"], "site": "4 of 6", "place_angstrom": [10.15, 0.79, 2.86], "bonds_of_the_Si_that_was_there_in_r2scan": "O at 1.63, O at 1.63, O at 1.64, O at 1.64 Å", "the_host_cells_atoms_by_number_of_bonds_in_r2scan": {"O": {"2": 72}, "Si": {"4": 36}}, "structure_before_relaxing_made_from_the_r2scan_host": {"lattice_angstrom": [[11.41, 0.223, 0.147], [0.223, 12.046, -0.093], [0.147, -0.094, 12.041]], "positions_angstrom": {"O1": [6.45, 6.72, 9.76], "O2": [2.23, 5.91, 9.3], "O3": [4.02, 2.93, 5.45], "O4": [10.4, 8.56, 7.47], "O5": [5.74, 7.65, 3.22], "O6": [7.11, 5.96, 4.76], "O7": [0.32, 7.21, 5.34], "O8": [8.82, 6.35, 10.98], "O9": [1.37, 2.46, 5.57], "O10": [2.19, 7.84, 0.59], "O11": [10.82, 7.59, 9.81], "O12": [8.54, 3.82, 3.38], "O13": [9.56, 9.75, 0.67], "O14": [0.62, 6.13, 2.06], "O15": [2.11, 3.49, 10.1], "O16": [2.99, 0.72, 0.73], "O17": [9.32, 1.79, 11.4], "O18": [7.53, 3.39, 10.34], "O19": [2.1, 5.39, -0.1], "O20": [8.38, 8.29, 9.2], "O21": [4.98, 0.57, 4.84], "O22": [0.73, 9.84, 1.33], "O23": [10.17, 10.09, 9.67], "O24": [11.16, 5.97, 7.54], "O25": [3.62, 11.52, 2.97], "O26": [10.0, 3.88, 6.52], "O27": [7.49, 8.54, 4.92], "O28": [10.43, 8.42, 2.69], "O29": [8.2, 3.86, 0.78], "O30": [3.13, 5.92, 2.19], "O31": [2.86, -0.24, 10.22], "O32": [2.95, 11.1, 7.57], "O33": [11.42, 5.29, 10.76], "O34": [10.65, 7.32, 0.34], "O35": [8.27, 2.16, 5.46], "O36": [7.47, 8.48, 11.68], "O37": [3.11, 10.21, 0.08], "O38": [9.35, 5.94, 2.15], "O39": [6.85, 1.59, 12.06], "O40": [8.44, 2.44, 8.03], "O41": [0.8, 11.22, 8.96], "O42": [5.89, 10.27, 3.75], "O43": [2.76, 7.3, 4.4], "O44": [5.35, 11.64, 11.32], "O45": [9.19, 6.81, 5.99], "O46": [11.1, 11.71, 11.49], "O47": [2.26, 4.69, 4.49], "O48": [6.73, 4.58, 8.16], "O49": [2.59, 4.38, 7.09], "O50": [1.54, 11.88, 5.49], "O51": [7.61, 9.15, 2.22], "O52": [5.39, 0.44, 1.81], "O53": [3.8, 2.08, 2.99], "O54": [6.28, 2.6, 3.87], "O55": [11.81, 1.99, 10.95], "O56": [10.29, 11.2, 2.79], "O57": [11.46, 3.49, 8.66], "O58": [3.84, 10.42, 5.31], "O59": [6.74, 5.4, 2.25], "O60": [1.11, 9.35, 10.81], "O61": [11.14, 1.33, 4.03], "O62": [2.44, 7.03, 6.97], "O63": [10.72, 1.42, 1.46], "O64": [1.68, 9.3, 5.96], "O65": [4.7, 5.42, 4.09], "O66": [1.8, 1.4, 8.53], "O67": [9.22, 4.8, 8.84], "O68": [4.54, 5.96, 8.07], "O69": [8.6, 1.27, 3.06], "O70": [7.46, 11.13, 0.4], "O71": [6.77, 7.05, 7.12], "O72": [10.57, 1.37, 6.57], "Si73": [7.89, 2.45, 3.93], "Si74": [8.23, 4.77, 2.11], "Si75": [3.82, 0.72, 2.11], "Si76": [6.12, 0.23, 0.39], "Si77": [1.97, 6.35, 1.17], "Si78": [8.0, 2.65, 11.69], "Si79": [2.95, 5.78, 7.85], "Si80": [3.76, 11.54, 11.54], "Si81": [0.41, 1.15, 5.37], "Si82": [2.25, 11.88, 8.77], "Si83": [7.95, 3.77, 8.85], "Si84": [1.83, 7.72, 5.65], "Si85": [2.46, 10.69, 6.08], "Si86": [10.61, 7.2, 6.61], "Si87": [1.05, 2.46, 9.49], "Si88": [10.56, 6.99, 1.92], "Si89": [4.66, 11.19, 4.19], "Si90": [10.52, 4.55, 7.9], "Si91": [2.54, 3.59, 5.66], "Si92": [7.95, 9.63, 0.71], "Si93": [9.93, 8.66, 9.0], "Si94": [10.43, 6.55, 10.97], "Si95": [11.5, 10.68, 10.33], "Si96": [10.6, 9.87, 1.92], "Si97": [6.05, 6.09, 3.54], "Si98": [10.74, 1.23, 11.89], "Si99": [1.75, 9.32, 0.18], "Si100": [3.17, 5.84, 3.8], "Si101": [6.7, 8.92, 3.54], "Si102": [7.73, 7.46, 10.43], "Si103": [1.66, 4.98, 10.49], "Si104": [4.8, 2.09, 4.31], "Si105": [9.32, 2.41, 6.65], "Si106": [7.63, 7.13, 5.74], "Si107": [6.13, 6.09, 8.27], "Gd108": [10.15, 0.79, 2.86]}}, "gap_in_hse06_ev": 7.47, "gap_in_r2scan_ev": 6.37, "levels": [{"charges": "0/−1", "above_valence_edge_in_hse06_ev": 1.98, "below_conduction_edge_in_hse06_ev": 5.49, "above_valence_edge_in_r2scan_ev": 1.23, "notes_on_hse06": ["Here the spin changes on the atoms beside the Gd, and hardly on the Gd itself."]}], "vertical_levels": [{"from_charge": "0", "to_charge": "−1", "above_valence_edge_in_hse06_ev": 3.98, "below_conduction_edge_in_hse06_ev": 3.49}, {"from_charge": "−1", "to_charge": "0", "above_valence_edge_in_hse06_ev": 0.86, "below_conduction_edge_in_hse06_ev": 6.61}], "states_in_hse06": [{"charge": "0", "unpaired_electrons": 8, "carriers": "on or beside the defect", "lowest_of_the_charges_tried_at_fermi_levels": "below 1.98 eV", "formation_energy_in_r2scan_ev": 1.5, "bonds_of_the_added_Gd": "O at 2.09, O at 2.17, O at 2.20, O at 2.52, O at 2.67, O at 2.99 Å", "atoms_with_most_spin": [{"atom": "Gd108", "spin": 6.98}, {"atom": "O69", "spin": 0.87, "from_the_added_atom_angstrom": 2.5, "bonds": "Si at 1.68, Gd at 2.52 Å"}], "other_minima": [{"uncorrected_energy_over_this_in_hse06_ev": 0.23, "unpaired_electrons": 8}, {"uncorrected_energy_over_this_in_hse06_ev": 0.31, "unpaired_electrons": 8}], "unpaired_electrons_tried_in_either_method": [8], "starts": {"HSE06": 3, "r²SCAN": 11}, "largest_force_ev_per_angstrom": 0.042, "relaxed_positions_of_atoms_that_moved_over_0.15_angstrom": {"O1": [6.58, 6.63, 9.63], "O2": [2.63, 5.79, 9.58], "O3": [4.25, 2.95, 5.68], "O4": [10.32, 8.73, 7.43], "O6": [7.23, 5.96, 4.6], "O7": [0.47, 7.41, 5.48], "O8": [8.93, 6.41, 10.81], "O9": [1.66, 2.43, 5.92], "O10": [1.88, 7.86, 0.88], "O11": [10.87, 7.78, 9.76], "O12": [8.56, 3.65, 2.97], "O13": [9.37, 9.67, 0.67], "O14": [0.39, 5.94, 2.09], "O15": [1.98, 3.4, 10.33], "O16": [2.83, 0.74, 1.13], "O17": [8.95, 1.56, 11.27], "O18": [7.29, 3.14, 10.0], "O19": [2.09, 5.39, 0.09], "O21": [5.27, 0.61, 4.94], "O22": [0.34, 9.88, 1.57], "O23": [10.08, 10.23, 9.73], "O24": [10.93, 6.12, 7.54], "O25": [3.62, 11.64, 3.36], "O28": [10.11, 8.14, 2.67], "O29": [7.8, 3.78, 0.44], "O30": [2.91, 6.01, 2.47], "O31": [2.44, -0.03, 10.67], "O32": [3.15, 11.05, 8.09], "O33": [11.55, 5.45, 10.65], "O35": [8.74, 2.01, 5.1], "O36": [7.35, 8.39, 11.59], "O37": [2.74, 10.28, 0.46], "O38": [9.18, 5.77, 1.72], "O39": [6.47, 1.5, 11.87], "O40": [8.37, 2.36, 7.67], "O42": [5.75, 10.21, 3.79], "O43": [2.98, 7.26, 4.77], "O44": [4.99, 11.51, 11.51], "O45": [9.32, 7.0, 5.71], "O46": [11.07, 11.9, 11.58], "O47": [2.39, 4.68, 4.8], "O48": [6.84, 4.59, 7.91], "O49": [2.87, 4.33, 7.36], "O50": [1.78, 11.86, 6.03], "O51": [7.34, 9.16, 2.1], "O53": [3.96, 2.14, 3.21], "O54": [6.41, 2.73, 4.08], "O55": [11.27, 2.12, 10.39], "O56": [9.75, 10.84, 3.06], "O57": [11.76, 3.77, 8.4], "O58": [4.15, 10.61, 5.77], "O59": [6.62, 5.29, 2.16], "O60": [0.89, 9.42, 11.04], "O61": [11.8, 1.25, 4.24], "O62": [2.32, 6.92, 7.3], "O63": [10.72, 2.06, 1.05], "O64": [2.05, 9.29, 6.33], "O67": [9.28, 4.5, 8.84], "O68": [4.7, 6.12, 7.93], "O69": [8.36, 1.23, 2.67], "O70": [7.25, 11.08, 0.23], "O71": [6.97, 7.05, 6.99], "O72": [10.76, 1.41, 6.66], "Si73": [7.95, 2.42, 3.79], "Si74": [8.05, 4.63, 1.78], "Si75": [3.83, 0.75, 2.4], "Si76": [5.88, 0.15, 0.38], "Si77": [1.8, 6.32, 1.37], "Si78": [7.67, 2.49, 11.43], "Si79": [3.13, 5.77, 8.05], "Si80": [3.43, 11.58, 11.89], "Si81": [0.74, 1.12, 5.63], "Si82": [2.21, 11.93, 9.05], "Si83": [7.93, 3.62, 8.61], "Si84": [1.98, 7.73, 5.96], "Si85": [2.75, 10.7, 6.55], "Si86": [10.61, 7.38, 6.57], "Si87": [1.0, 2.57, 9.35], "Si88": [10.4, 6.81, 1.79], "Si89": [4.76, 11.26, 4.46], "Si91": [2.77, 3.58, 5.94], "Si92": [7.75, 9.6, 0.6], "Si93": [9.91, 8.82, 8.99], "Si94": [10.53, 6.68, 10.87], "Si95": [11.4, 10.78, 10.46], "Si96": [10.17, 9.66, 2.1], "Si98": [10.51, 1.46, 11.64], "Si99": [1.42, 9.34, 0.46], "Si100": [3.22, 5.83, 4.03], "Si103": [1.75, 4.96, 10.64], "Si104": [4.97, 2.14, 4.5], "Si105": [9.49, 2.38, 6.48], "Si106": [7.74, 7.16, 5.57], "Si107": [6.28, 6.1, 8.11], "Gd108": [10.78, 0.51, 2.57]}}, {"charge": "−1", "unpaired_electrons": 7, "carriers": "on or beside the defect", "lowest_of_the_charges_tried_at_fermi_levels": "above 1.98 eV", "formation_energy_in_r2scan_ev": 2.73, "correction_included_in_hse06_ev": 0.23, "bonds_of_the_added_Gd": "O at 2.13, O at 2.17, O at 2.18, O at 2.22, O at 2.85 Å", "atoms_with_most_spin": [{"atom": "Gd108", "spin": 6.99}], "unpaired_electrons_tried_in_either_method": [7], "starts": {"HSE06": 1, "r²SCAN": 13}, "largest_force_ev_per_angstrom": 0.012, "relaxed_positions_of_atoms_that_moved_over_0.15_angstrom": {"O1": [6.55, 6.65, 9.66], "O2": [2.5, 5.9, 9.49], "O3": [4.08, 2.95, 5.65], "O7": [0.43, 7.34, 5.4], "O8": [8.92, 6.35, 10.81], "O9": [1.49, 2.54, 5.91], "O10": [2.03, 7.74, 0.6], "O12": [8.42, 3.75, 3.1], "O13": [9.45, 9.64, 0.7], "O14": [0.49, 5.9, 1.98], "O16": [2.89, 0.7, 1.0], "O17": [9.07, 1.65, 11.23], "O18": [7.34, 3.15, 10.02], "O19": [2.14, 5.25, -0.01], "O21": [5.16, 0.63, 4.96], "O22": [0.49, 9.62, 1.5], "O24": [11.02, 6.03, 7.49], "O25": [3.64, 11.6, 3.26], "O28": [10.17, 8.05, 2.65], "O29": [7.79, 3.78, 0.49], "O30": [3.0, 5.99, 2.34], "O31": [2.57, -0.13, 10.55], "O32": [3.11, 10.96, 7.95], "O33": [11.54, 5.35, 10.64], "O35": [8.71, 2.01, 5.01], "O37": [2.84, 10.19, 0.34], "O38": [9.25, 5.7, 1.7], "O39": [6.57, 1.45, 11.82], "O40": [8.3, 2.39, 7.61], "O43": [2.91, 7.29, 4.63], "O44": [5.1, 11.46, 11.47], "O45": [9.28, 6.9, 5.77], "O47": [2.32, 4.71, 4.66], "O48": [6.77, 4.6, 7.95], "O49": [2.73, 4.47, 7.25], "O50": [1.79, 11.96, 5.95], "O51": [7.41, 9.12, 2.13], "O53": [3.9, 2.12, 3.16], "O54": [6.28, 2.84, 4.21], "O55": [11.48, 2.06, 10.52], "O56": [9.96, 10.7, 3.11], "O57": [11.67, 3.63, 8.41], "O58": [4.08, 10.55, 5.65], "O59": [6.64, 5.43, 2.13], "O60": [0.96, 9.38, 10.93], "O61": [11.7, 1.32, 4.21], "O62": [2.37, 7.1, 7.2], "O63": [10.75, 1.9, 1.13], "O64": [1.89, 9.36, 6.09], "O67": [9.25, 4.53, 8.77], "O68": [4.65, 6.13, 7.97], "O69": [7.96, 1.23, 2.71], "O70": [7.33, 11.05, 0.29], "O71": [6.92, 7.06, 7.02], "Si73": [7.76, 2.41, 3.73], "Si74": [8.04, 4.64, 1.83], "Si75": [3.82, 0.74, 2.32], "Si76": [5.96, 0.13, 0.39], "Si78": [7.74, 2.49, 11.45], "Si79": [3.06, 5.87, 7.98], "Si80": [3.53, 11.51, 11.81], "Si81": [0.66, 1.18, 5.58], "Si82": [2.23, 11.87, 8.96], "Si83": [7.9, 3.63, 8.6], "Si84": [1.93, 7.78, 5.82], "Si85": [2.68, 10.72, 6.4], "Si87": [1.05, 2.5, 9.32], "Si88": [10.46, 6.75, 1.75], "Si89": [4.76, 11.26, 4.39], "Si91": [2.63, 3.65, 5.86], "Si94": [10.53, 6.59, 10.85], "Si96": [10.35, 9.58, 2.08], "Si98": [10.6, 1.39, 11.69], "Si99": [1.53, 9.24, 0.33], "Si104": [4.85, 2.16, 4.5], "Si105": [9.41, 2.37, 6.4], "Si106": [7.71, 7.15, 5.6], "Si107": [6.23, 6.11, 8.15]}}], "notes_on_the_results": {"warnings": ["HSE06 often shares a hole between two O in silica, as at five of our six sites of Al there, where spin resonance finds it on one."]}}